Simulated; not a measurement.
{"material": "amorphous SiO₂/largely crystalline HfO₂ with an oxide layer of Rb", "family": "dipole layers between amorphous silica and largely crystalline hafnia", "design": {"dopant": "Rb", "codopant": null, "share": 50}, "added_cations_1e14_per_cm2": {"Rb": 7.26}, "method": "Learned potentials made this structure. NEP89 quenched the two films, and PET-MAD relaxed them, and then, with every mass set to 25 u, melted the middle of the stack at 5000 K, held it at 3200 K for 4.5 ps, cooled it to 1400 K in 9 ps and then to 100 K, and relaxed it. r²SCAN at 500 eV (PAW, Γ point, dipole correction) then relaxed it for up to 12 steps, towards 0.12 eV/Å. Atoms tagged 0 stayed where the potentials put them, and those tagged 2 moved as one body. The undoped stacks' and crystalline oxides' values were calculated beforehand in the DFT code, with the same PAW files. A threshold shift is the vacuum step of a blank, which is the same stack with a layer of HfO₂, less this stack's.", "check_against_measurements": "This method missed its check: for six elements, differences between mean shifts were 0.32 V off, where 0.25 was allowed and predicting no change gives 0.44. That supports a large change's direction, and not its size. The other quantities are unchecked. No measured shift was compared for Rb.", "limits": "There is no silicon channel, gate metal or fixed charge, and the layer was put at the interface by hand. The potentials have no explicit long-range electrostatics. PET-MAD's energies favour large dipoles more than r²SCAN's do, so it probably exaggerates differences between layers. The slab's free faces can set its gap. The melt's height is fixed by an assumed volume for each oxide, which the added thickness mostly repeats.", "note": "This is one small glass. Its step scatters from glass to glass by 0.6 to 1.2 V, depending on the layer, so only the mean of many is a prediction. A state's shares are as the DFT code divides it among the atoms, and another division would give other shares.", "zero_of_the_shifts": "The blank only adds HfO₂ to HfO₂, which should shift nothing, yet its vacuum step lies 0.26 ± 0.05 V from that of the stack with no layer, for an unknown cause. So the zero of these shifts is unsure by about that much, and those from the blank were mostly more negative than the measured ones.", "threshold_shift_of_all_cells_V": {"mean": -2.166, "standard_error": 0.126, "cells": 112, "mean_from_the_stack_with_no_layer": -1.906}, "r2SCAN": {"vacuum_step_hafnia_less_silica_eV": 0.32, "slab_gap_eV": 3.693, "highest_filled_state_shares": {"Si": 0.0, "O": 0.96, "Hf": 0.04, "Rb": 0.0}, "lowest_empty_state_shares": {"Si": 0.07, "O": 0.58, "Hf": 0.13, "Rb": 0.22}, "threshold_shift_V": -2.252, "largest_force_left_eV_per_angstrom": 0.05, "dopants": {"Rb": {"effective_coordination_number": 5.45, "oxygen_bond_angstrom": 2.92, "share_of_its_oxygens_on_Si": 0.53, "share_of_its_oxygens_on_Hf": 0.53}}, "Si_O_Si_bridges": 45, "oxygens_on_one_Si": 6, "O_O_bonds": 0}, "structure_from_the_learned_potentials": {"cell_angstrom": [10.5, 10.5, 29.0], "elements": "Si O O O O Si Si O O O Si O Si O O Si Si O Si Si O O O O O O O Si O O Si O O O O O O O Si O Si Si O O Si O Si O O O O Si O O O O Si O O O Si O O Si O O Si O O Si Si Si O Hf Hf O O O O O O O O Hf O Hf O O O O O Hf O Hf O Hf O O O O O Hf Hf O O Hf Hf O O O O O Hf Hf O O O O Hf Hf O O O O Hf Hf O O O O Hf Hf O O Hf Hf O Hf Hf O O O Hf O Rb Rb Rb Rb O O O Rb Rb O Rb Rb", "tags": "000001011011011100101010101100101100001101100101011011011110000110100100221222121111112221212121122121112212111222111122122112111222222112212211111111111111", "positions_angstrom": [[2.89, 8.423, 5.59], [7.888, 6.806, 5.938], [8.286, 2.009, 6.917], [9.665, 8.575, 5.442], [4.387, 8.602, 5.015], [8.541, 3.31, 11.756], [6.776, 9.222, 8.472], [4.264, 3.816, 9.524], [0.281, 6.05, 12.594], [8.072, 8.752, 7.608], [0.348, 9.877, 12.241], [0.176, 4.57, 9.576], [1.938, 3.24, 6.657], [7.295, 0.117, 9.127], [8.22, 6.659, 12.965], [9.274, 5.304, 9.674], [1.843, 8.073, 8.131], [3.144, 2.26, 6.178], [9.558, 6.988, 12.081], [1.388, 6.0, 6.132], [5.89, 1.967, 10.334], [4.971, 0.527, 5.425], [1.9, 9.307, 11.953], [1.742, 9.541, 5.233], [8.244, 4.359, 10.496], [8.966, 5.626, 8.127], [9.329, 6.723, 10.495], [6.831, 7.249, 13.602], [0.643, 9.047, 7.59], [0.4, 2.81, 6.353], [0.73, 0.898, 9.72], [2.182, 4.626, 5.894], [1.656, 4.246, 13.84], [6.0, 6.115, 14.407], [7.006, 9.18, 5.18], [5.868, 2.868, 5.869], [1.496, 6.551, 7.664], [10.315, 5.756, 5.834], [2.66, 9.354, 10.532], [6.29, 8.283, 9.715], [8.16, 8.385, 6.014], [7.113, 0.934, 10.514], [6.642, 10.225, 11.563], [10.125, 0.452, 5.962], [8.85, 5.644, 6.503], [1.268, 2.253, 10.373], [0.329, 9.528, 6.052], [2.147, 0.036, 9.535], [4.987, 1.571, 7.929], [8.367, 1.768, 11.079], [2.27, 8.006, 9.677], [9.874, 1.693, 6.934], [10.402, 0.003, 10.782], [4.235, 9.326, 10.882], [2.157, 7.042, 5.155], [5.88, 7.786, 12.331], [5.772, 8.901, 11.167], [2.025, 4.487, 11.208], [9.92, 8.522, 12.406], [5.635, 9.435, 7.345], [4.702, 1.822, 6.336], [6.578, 3.609, 8.231], [3.113, 8.473, 7.207], [0.916, 4.488, 12.477], [0.272, 0.249, 13.53], [1.97, 3.516, 8.242], [1.542, 3.74, 9.803], [10.328, 1.296, 8.419], [8.047, 4.34, 6.039], [5.328, 2.79, 9.023], [7.188, 3.207, 6.761], [5.518, 9.542, 5.732], [3.452, 2.16, 22.158], [10.452, 0.69, 23.551], [5.482, 5.292, 16.223], [6.948, 2.159, 22.162], [5.197, 4.647, 23.927], [5.203, 7.088, 23.978], [5.521, 0.189, 16.146], [5.204, 9.896, 23.924], [3.57, 5.684, 16.275], [6.546, 4.033, 17.536], [8.599, 8.608, 20.101], [3.27, 2.723, 19.595], [7.151, 8.486, 14.581], [10.472, 7.695, 19.197], [10.449, 4.687, 21.97], [10.446, 7.411, 22.165], [10.457, 9.938, 21.966], [5.15, 2.979, 20.353], [1.705, 9.894, 23.921], [4.055, 6.213, 20.177], [3.449, 4.688, 21.972], [2.143, 5.814, 17.754], [10.45, 2.162, 22.164], [6.844, 3.656, 19.503], [1.366, 8.751, 20.322], [3.45, 7.408, 22.168], [8.698, 4.647, 23.926], [8.953, 6.218, 19.213], [6.954, 7.407, 22.159], [10.45, 4.541, 19.707], [7.026, 7.308, 19.327], [3.405, 4.633, 18.968], [1.704, 1.835, 23.974], [3.453, 0.689, 23.549], [5.666, 2.067, 16.915], [8.696, 7.091, 23.985], [6.505, 7.019, 17.196], [8.24, 10.136, 16.748], [8.678, 3.616, 20.242], [3.456, 9.933, 21.967], [6.95, 5.941, 23.554], [8.698, 3.277, 22.453], [6.969, 1.678, 18.509], [3.363, 7.158, 18.671], [5.299, 7.842, 20.398], [9.326, 1.084, 19.945], [6.949, 0.692, 23.553], [8.7, 8.527, 22.45], [5.273, 3.402, 15.466], [1.698, 4.643, 23.926], [8.704, 9.9, 23.918], [5.952, 5.555, 19.63], [6.636, 9.085, 16.476], [1.7, 8.524, 22.45], [0.717, 7.204, 17.38], [3.972, 2.126, 17.801], [1.511, 3.395, 20.394], [5.198, 1.84, 23.98], [5.199, 3.279, 22.452], [5.203, 8.525, 22.451], [1.694, 7.086, 23.98], [6.951, 9.937, 21.969], [10.445, 5.939, 23.556], [8.253, 10.441, 18.799], [6.617, 9.188, 18.535], [1.701, 3.277, 22.45], [3.447, 5.939, 23.557], [0.676, 4.326, 17.846], [8.698, 1.84, 23.98], [6.951, 4.685, 21.971], [0.55, 0.152, 20.065], [10.266, 9.698, 18.445], [3.937, 9.721, 18.96], [8.033, 0.804, 13.95], [10.379, 8.99, 15.583], [4.891, 3.746, 12.47], [2.148, 1.066, 19.497], [7.613, 3.414, 13.009], [1.178, 6.132, 19.78], [2.974, 6.774, 13.704], [2.184, 2.195, 15.458], [10.123, 3.536, 12.173], [9.439, 4.792, 15.394], [4.892, 6.058, 8.218]]}, "structure_after_r2SCAN": {"cell_angstrom": [10.5, 10.5, 29.0], "elements": "Si O O O O Si Si O O O Si O Si O O Si Si O Si Si O O O O O O O Si O O Si O O O O O O O Si O Si Si O O Si O Si O O O O Si O O O O Si O O O Si O O Si O O Si O O Si Si Si O Hf Hf O O O O O O O O Hf O Hf O O O O O Hf O Hf O Hf O O O O O Hf Hf O O Hf Hf O O O O O Hf Hf O O O O Hf Hf O O O O Hf Hf O O O O Hf Hf O O Hf Hf O Hf Hf O O O Hf O Rb Rb Rb Rb O O O Rb Rb O Rb Rb", "tags": "000001011011011100101010101100101100001101100101011011011110000110100100221222121111112221212121122121112212111222111122122112111222222112212211111111111111", "positions_angstrom": [[2.89, 8.423, 5.59], [7.888, 6.806, 5.938], [8.286, 2.009, 6.917], [9.665, 8.575, 5.442], [4.387, 8.602, 5.015], [8.427, 3.313, 11.761], [6.776, 9.222, 8.472], [4.28, 3.805, 9.53], [0.247, 6.047, 12.724], [8.072, 8.752, 7.608], [0.264, 9.832, 12.17], [-0.147, 4.111, 9.39], [1.938, 3.24, 6.657], [7.308, 0.106, 9.126], [8.129, 6.565, 12.783], [9.182, 5.162, 9.652], [1.843, 8.073, 8.131], [3.144, 2.26, 6.178], [9.546, 6.911, 12.059], [1.388, 6.0, 6.132], [5.888, 1.937, 10.322], [4.971, 0.527, 5.425], [1.839, 9.301, 11.92], [1.742, 9.541, 5.233], [8.062, 4.371, 10.517], [8.966, 5.626, 8.127], [9.502, 6.536, 10.475], [6.751, 7.131, 13.45], [0.643, 9.047, 7.59], [0.4, 2.81, 6.353], [0.718, 0.86, 9.708], [2.182, 4.626, 5.894], [1.817, 4.139, 13.571], [5.887, 6.001, 14.215], [7.006, 9.18, 5.18], [5.868, 2.868, 5.869], [1.496, 6.551, 7.664], [10.315, 5.756, 5.834], [2.632, 9.348, 10.52], [6.257, 8.282, 9.688], [8.16, 8.385, 6.014], [7.113, 0.915, 10.515], [6.623, 10.201, 11.548], [10.125, 0.452, 5.962], [8.85, 5.644, 6.503], [1.303, 2.186, 10.396], [0.329, 9.528, 6.052], [2.127, 0.003, 9.493], [4.987, 1.571, 7.929], [8.359, 1.766, 11.065], [2.283, 7.985, 9.67], [9.874, 1.693, 6.934], [10.349, -0.068, 10.695], [4.204, 9.367, 10.87], [2.157, 7.042, 5.155], [5.781, 7.723, 12.224], [5.73, 8.9, 11.133], [1.75, 4.642, 10.978], [9.852, 8.47, 12.312], [5.635, 9.435, 7.345], [4.702, 1.822, 6.336], [6.578, 3.609, 8.231], [3.113, 8.473, 7.207], [0.847, 4.506, 12.406], [0.151, 0.254, 13.418], [1.97, 3.516, 8.242], [1.354, 3.663, 9.738], [10.328, 1.296, 8.419], [8.047, 4.34, 6.039], [5.341, 2.782, 9.03], [7.188, 3.207, 6.761], [5.518, 9.542, 5.732], [3.274, 2.067, 21.88], [10.273, 0.597, 23.273], [5.306, 5.183, 16.01], [6.769, 2.066, 21.884], [5.018, 4.554, 23.649], [5.024, 6.995, 23.7], [5.374, 0.073, 15.89], [5.025, 9.804, 23.646], [3.406, 5.646, 16.032], [6.432, 3.923, 17.266], [8.43, 8.484, 19.875], [3.104, 2.632, 19.333], [7.101, 8.354, 14.422], [10.295, 7.596, 18.984], [10.27, 4.595, 21.692], [10.268, 7.318, 21.887], [10.278, 9.846, 21.688], [4.977, 2.875, 20.08], [1.526, 9.801, 23.644], [3.865, 6.12, 19.913], [3.271, 4.595, 21.694], [1.96, 5.737, 17.498], [10.271, 2.069, 21.886], [6.676, 3.541, 19.245], [1.212, 8.672, 20.054], [3.271, 7.316, 21.89], [8.519, 4.554, 23.648], [8.784, 6.109, 18.91], [6.776, 7.314, 21.881], [10.291, 4.425, 19.46], [6.848, 7.186, 19.086], [3.216, 4.532, 18.688], [1.525, 1.742, 23.696], [3.274, 0.596, 23.271], [5.516, 1.96, 16.659], [8.517, 6.999, 23.707], [6.367, 6.896, 16.957], [8.095, 10.062, 16.538], [8.511, 3.524, 19.969], [3.277, 9.841, 21.689], [6.772, 5.848, 23.276], [8.52, 3.184, 22.175], [6.805, 1.578, 18.265], [3.162, 7.078, 18.422], [5.115, 7.728, 20.125], [9.174, 1.009, 19.68], [6.77, 0.599, 23.275], [8.521, 8.434, 22.172], [5.052, 3.315, 15.254], [1.519, 4.551, 23.648], [8.525, 9.807, 23.64], [5.762, 5.439, 19.333], [6.505, 8.996, 16.263], [1.521, 8.432, 22.172], [0.493, 7.099, 17.145], [3.844, 2.015, 17.558], [1.333, 3.277, 20.119], [5.019, 1.747, 23.702], [5.02, 3.186, 22.174], [5.024, 8.432, 22.173], [1.515, 6.993, 23.702], [6.772, 9.844, 21.691], [10.267, 5.847, 23.278], [8.082, 10.344, 18.593], [6.458, 9.069, 18.3], [1.522, 3.184, 22.172], [3.268, 5.846, 23.28], [0.511, 4.224, 17.583], [8.519, 1.747, 23.702], [6.772, 4.592, 21.693], [0.398, 0.076, 19.806], [10.084, 9.59, 18.232], [3.789, 9.64, 18.705], [7.971, 0.803, 13.934], [10.491, 9.161, 15.568], [4.666, 3.564, 12.454], [1.964, 0.984, 19.14], [7.476, 3.34, 12.995], [1.009, 6.029, 19.529], [2.962, 6.791, 13.502], [1.849, 2.306, 15.445], [10.01, 3.607, 12.131], [8.969, 5.201, 15.878], [4.806, 6.055, 8.324]]}, "run_times": ["melt and quench of 2 cells with the learned potential PET-MAD, 64 runs (156 atoms): 2,021 to 5,232 s each on 4 vCPUs (AMD EPYC, Intel Xeon).", "r²SCAN relaxation, 121 runs (156 atoms): 140 to 1,164 s each on 16 vCPUs (AMD EPYC, Intel Xeon).", "HSE06 single point, 4 runs (156 atoms): 389 to 1,005 s each on 16 vCPUs (AMD EPYC, Intel Xeon)."]}